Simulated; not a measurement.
{"formula": "OsB2", "space_group": "Pmmn", "property": "relaxed structure and ground state", "method": {"name": "r²SCAN", "program": "VASP 6.6.1", "in_general": "The crystal is relaxed with density functional theory in VASP, a plane-wave PAW code, using r²SCAN, a meta-GGA functional, with spin. DFT starts from a learned potential's guess (PET-MAD or PET-OMat) where that lies near the starting structure, and from the starting structure too where the guess goes far. A few collinear magnetic orders are tried wherever a moment survives, and the relaxation keeps the starting symmetry unless such an order lowers it. All this is at 0 K, for perfectly ordered crystals, without zero-point energy, spin–orbit coupling, a Hubbard U or long-range dispersion forces. VASP gives the energies, forces and stresses, and our own optimiser moves the atoms and the cell, with the stress corrected for the finite cutoff."}, "structure": {"origin_choice": 2, "cell": {"a": 2.877, "b": 4.684, "c": 4.076}, "sites": [["Os", "2a", 0.25, 0.25, 0.1562], ["B", "4e", 0.25, 0.0559, 0.6389]], "relaxed_in": "r²SCAN", "starting_structure": "a measured one from the Crystallography Open Database", "before_relaxation": {"space_group": "Pmmn", "origin_choice": 2, "cell": {"a": 2.872, "b": 4.684, "c": 4.076}, "sites": [["Os", "2a", 0.25, 0.25, 0.1535], ["B", "4e", 0.25, 0.058, 0.632]]}}, "values": {"volume_Å3_per_atom": 9.15, "density_g_per_cm3": 12.81, "formation_energy_eV_per_atom": -0.233, "cohesive_energy_eV_per_atom": 7.02, "band_gap_eV": 0.0, "magnetic_order": "none"}, "measured": ["Measured at an unlisted temperature: a = 2.872 Å, b = 4.684 Å and c = 4.076 Å (Acta Chemica Scandinavica, 1963; COD 1510804). The relaxed volume is 0.2% larger. In the measured cell, the relaxed fractional coordinates put every atom within 0.03 Å of its measured place."], "notes_on_the_results": {"notes": ["Relaxed OsB₂: space group Pmmn, 6 atoms in the primitive cell, 9.15 Å³ per atom, 12.81 g/cm³", "Neighbours: Os has 8 B (2 at 2.17, 4 at 2.20 and 2 at 2.30 Å) and 6 Os (2 at 2.88 and 4 at 3.03 Å). B has 3 B (1 at 1.82 and 2 at 1.90 Å) and 4 Os (1 at 2.17, 2 at 2.20 and 1 at 2.30 Å).", "Formation energy: −0.233 eV per atom, from hcp Os (space group P6_3/mmc) and α-rhombohedral B (space group R-3m).", "Magnetism: no moments. No lower state came from starting with parallel spins.", "Band gap (r²SCAN): none, so it is a metal. The density of states at the Fermi level, averaged over about 0.1 eV, is 0.18 per eV per atom."]}, "run_times": {"this_calculation": ["VASP, r²SCAN single point, 4 runs (6 atoms): from 30 s (400 k-points, light settings) to 74 s (400 k-points, spin-polarised, light settings) on 4 vCPUs (AMD EPYC), summing to 3.2 min.", "The learned potential PET-OMat, finite-difference Hessian to precondition DFT's relaxation, 2 runs (6 atoms): 9 to 10 s each on 4 vCPUs (AMD EPYC).", "VASP, r²SCAN relaxation (6 atoms, 360 k-points, 3 steps): 77 s on 4 vCPUs (AMD EPYC).", "VASP, r²SCAN relaxation (6 atoms, 840 k-points, 2 steps): 4.8 min on 16 vCPUs (AMD EPYC).", "VASP, r²SCAN single point with band energies (6 atoms, 756 k-points, bands at 345 k-points): 81 s on 16 vCPUs (AMD EPYC).", "Together these used 2.0 vCPU-hours."]}}